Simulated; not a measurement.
{"fragment": "Al(CH3CH(CH2)CH3)3F", "formula": "AlC12H27F", "abbreviations": {"CH3CH(CH2)CH3": "isobutyl, C4H9"}, "face": "Al₃Ti(110)", "about": "Part of a network of reactions for the thermal atomic layer deposition of Al3Ti on itself. The slab was cut from the crystal at rev-vdW-DF2's lattice (a = 3.833, c = 8.610 Å), and is 8.1 Å thick, with its lowest 57% of atoms held and Al outermost. In rev-vdW-DF2 it had the lowest surface energy of 23 endings of 9 low-index faces that aren't polar, each in its smallest cell, at chemical potentials midway between those of the film's equilibria with its two neighbouring solids. In rev-vdW-DF2's tests of this slab with Cl, CO and an adatom, a finer k-mesh than the energies' moved an energy of adsorption by up to 0.03 eV (1.9%), a wider cell (where the site was the same) by 0.007 eV (0.5%), and more held layers by 0.07 eV (4.5%), where the percentages are of those energies' mean size.", "method": "Plane-wave PAW DFT. rev-vdW-DF2 made the structures and vibrations, from starts that learned potentials proposed, and r²SCAN+rVV10, optB88-vdW and RPBE are single points on those structures. optB88-vdW is close kin to rev-vdW-DF2, so their agreement shows little, and RPBE has no dispersion, so it binds large fragments too weakly. A star marks what is adsorbed. Each fragment is alone in its cell on a clean face, where a film that grows is crowded and rough. Energies are electronic, with no zero-point energy unless they say so. The slab is Al88Ti24, with its lowest 64 atoms held, in a cell of 1.87 nm² by 27.5 Å, with a dipole correction. Its k-mesh is 2×2 shifted for structures and 2×2 shifted for energies, which are extrapolated from a Gaussian smearing of 0.2 eV. Each energy had a search for lower electronic states. rev-vdW-DF2's also tested for a magnet, and the other methods have spin only where it found one. Free molecules and solids were relaxed in rev-vdW-DF2 too, in cells and meshes of their own, and each method has one cutoff for them and the slab. Atoms count as bonded within 1.22 times the sum of their covalent radii plus 0.1 Å, and hollows of different stacking aren't told apart. Wavenumbers are with the slab held still, so by the reduced mass the stretch of a bond to one of its atoms is too low, by up to about half where that atom is much the lighter.", "search": "The learned potential PET-MAD relaxed 112 starts, which were made by docking it at random sites. It then tried 96 changes to the lowest. Another learned potential relaxed 144 more starts. DFT relaxed 4 of the proposed structures.", "known_errors": ["Against 9 binding energies of H, O and small molecules on Ru, Rh and Ir, derived from measurements, the mean absolute error was 0.33 eV (29% of the mean size) in rev-vdW-DF2, 0.49 (43%) in r²SCAN+rVV10, 0.33 (29%) in optB88-vdW and 0.29 (25%) in RPBE. In rev-vdW-DF2, all of them were too strong. RPBE's error is mostly that of NH₃ and two alkanes, which it binds too weakly or not at all. In rev-vdW-DF2, 7 differences between them of over 0.2 eV (0.61 on average) were 25% off, and 100% had the right sign. So rev-vdW-DF2 missed our pass mark (0.2 eV and 25%, with differences under 50% off and 85% right in sign). Trends between faces are barely tested. No measured case had a halogen, a precursor or a large ligand, or was on Mo or a compound.", "In all 26 whole reactions that were checked against tabulated enthalpies (of metal halides, carbonyls and RuO₄), all four methods put the way from the gaseous precursor to the film too far uphill, by a mean 1.6 to 1.9 eV a molecule (47% to 57% of the mean size). Their spread doesn't show this error, and how it's shared among the steps is unknown.", "A random 75 early fragments were searched again, about three times as hard and from another seed. In rev-vdW-DF2 that found a state over 0.1 eV lower (3% of a mean formation energy) in 6 of them, by at most 0.8 eV. The larger ones among them had had about 50 to 65 starts on PET-MAD, where later ones have 112."], "first_starts_that_became_something_else_on_PET-MAD": {"Al(CH3CH(CH2)CH3)2F* + CH3CH(CH2)CH3*": 6, "Al(CH3CH(CH2)CH3)F* + 2 CH3CH(CH2)CH3*": 4, "Al(CH3CH(CH2)CH3)2* + CH3CH(CH2)CH3* + F*": 1, "Al(CH3CH(CH2)CH3)3* + F*": 1}, "formation_energy_eV": {"reaction": "Al(solid) + 12 CH4(g) + HF(g) → Al(CH3CH(CH2)CH3)3F* + 11 H2(g)", "rev-vdW-DF2": 4.67, "r²SCAN+rVV10": 5.5, "optB88-vdW": 4.1, "RPBE": 8.33, "range": "4.23 eV, 75% of their mean size (1.40 eV without RPBE)", "signs": "agree"}, "in_rev-vdW-DF2": {"bonded": "F to 1 Al", "bonds_to_the_slab_Å": {"F41–Al(s)": [1.83]}, "own_bonds_Å": {"Al1–C2": 1.99, "C2–C5": 1.54, "C5–C7": 1.53, "C5–C11": 1.53, "Al1–C15": 2.05, "C15–C18": 1.52, "C18–C20": 1.53, "C18–C24": 1.53, "Al1–C28": 1.99, "C28–C31": 1.54, "C31–C33": 1.53, "C31–C37": 1.53, "Al1–F41": 1.88}, "bader_charge_e": -1.03, "bader_charges_e": {"Al1": 2.32, "C2": -0.65, "C5": 0.08, "C7": 0.01, "C11": 0.02, "C15": -0.64, "C18": 0.08, "C20": 0.02, "C24": 0.03, "C28": -0.66, "C31": 0.09, "C33": 0.01, "C37": 0.02, "F41": -0.96}, "work_function_eV": {"clean": 4.31, "with_it": 4.48}, "largest_move_of_a_slab_atom_Å": 0.14, "poses_and_their_eV_above_it_on_the_structures_mesh": [["F to 1 Al", 0.0], ["F to 1 Al", 0.02], ["F to 1 Al", 0.08]], "structure_Å": "Al1 0.00 0.00 3.55; C2 -0.85 -1.76 3.93; H3 -0.94 -1.89 5.03; H4 -1.89 -1.75 3.56; C5 -0.14 -3.01 3.36; H6 -0.09 -2.89 2.25; C7 -0.93 -4.29 3.65; H8 -1.95 -4.23 3.25; H9 -0.44 -5.18 3.21; H10 -1.01 -4.45 4.74; C11 1.30 -3.14 3.86; H12 1.79 -4.03 3.44; H13 1.91 -2.26 3.60; H14 1.31 -3.24 4.96; C15 -1.26 1.28 2.57; H16 -1.68 0.50 1.89; H17 -0.51 1.93 2.06; C18 -2.39 2.11 3.18; H19 -2.96 2.63 2.35; C20 -1.85 3.22 4.08; H21 -2.66 3.85 4.47; H22 -1.30 2.80 4.93; H23 -1.15 3.88 3.52; C24 -3.40 1.23 3.90; H25 -2.94 0.72 4.76; H26 -3.80 0.45 3.23; H27 -4.25 1.82 4.28; C28 1.28 0.76 4.88; H29 0.66 1.41 5.54; H30 1.59 -0.08 5.54; C31 2.53 1.54 4.45; H32 2.99 1.99 5.36; C33 2.19 2.70 3.51; H34 3.09 3.31 3.29; H35 1.43 3.37 3.94; H36 1.80 2.32 2.55; C37 3.59 0.63 3.82; H38 3.86 -0.20 4.50; H39 3.22 0.18 2.88; H40 4.51 1.19 3.58; F41 0.95 -0.31 1.96; Al(s) 0.97 -0.27 0.13"}, "run_times": ["a search for a fragment's poses with the learned potential PET-MAD (153 atoms): 1,297 s on 16 vCPUs (Intel Xeon).", "relaxations with a learned potential, and not DFT (153 atoms): 43 s on one shared H100.", "rev-vdW-DF2 relaxation of a slab, 5 runs (112 to 153 atoms): 39 to 269 s each on 16 vCPUs (AMD EPYC, Intel Xeon).", "rev-vdW-DF2 single point on a slab, with a search for lower electronic states, 3 runs (112 to 153 atoms): 21 to 258 s each on 16 vCPUs (AMD EPYC).", "r²SCAN+rVV10 single point on a slab, with a search for lower electronic states, 2 runs (112 to 153 atoms): 121 to 393 s each on 16 vCPUs (AMD EPYC, Intel Xeon).", "optB88-vdW single point on a slab, with a search for lower electronic states, 2 runs (112 to 153 atoms): 41 s each on 16 vCPUs (AMD EPYC).", "RPBE single point on a slab, with a search for lower electronic states, 2 runs (112 to 153 atoms): 27 to 36 s each on 16 vCPUs (AMD EPYC).", "rev-vdW-DF2 force constants of an adsorbate by finite differences in the DFT code, 7 runs (153 atoms): 719 to 3,222 s each on 16 vCPUs (AMD EPYC, Intel Xeon)."]}